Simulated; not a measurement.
{"formula": "CsXeF7", "space_group": "P2_13", "property": "lattice thermal conductivity", "of": {"temperature_K": 300}, "method": {"name": "the phonons' Boltzmann equation with three-phonon, four-phonon and isotope scattering, and wave-like tunnelling between branches, on forces from r²SCAN", "program": "The DFT code, phono3py 4.13 and FourPhonon 1.3, with our own scripts for the force constants", "known_error": "In our tests near 300 K, some in PBEsol, crystals that were too anharmonic for this method or had imaginary modes came out at 0.3 to 4 times the measured value."}, "notes": ["The crystal is taken as perfectly ordered, and any mixing of its elements on one kind of site, as in a solid solution, would usually lower the conductivity, and greatly if their masses differ widely.", "An element's sites are numbered in the order in which the structure lists them.", "Wavevectors q are in the reciprocal axes of the conventional cell.", "The values leave out spin–orbit coupling.", "The remaining notes are on the crystal's structure and ground state.", "The gap of a halide in r²SCAN is typically 25 to 35% too narrow, by our tests.", "With spin–orbit coupling a gap in r²SCAN is usually too narrow, so it needn't be nearer the real one than the gap without."], "caution": "Some of these results are doubtful; see the notes after them.", "structure": {"cell": {"a": 8.523}, "sites": [["Cs", "4a", 0.1008, 0.1008, 0.1008], ["Xe", "4a", 0.4024, 0.4024, 0.4024], ["F", "4a", 0.5432, 0.5432, 0.5432], ["F", "12b", 0.0868, 0.8208, 0.8464], ["F", "12b", 0.1082, 0.6986, 0.113]], "relaxed_in": "r²SCAN", "starting_structure": "a calculated one from the Materials Project"}, "values": {"conductivity_W_per_m_K": null}, "ground_state": {"method": "r²SCAN", "program": "dft", "energy_above_hull_meV_per_atom": 0, "magnetic_order": "none"}, "notes_on_the_results": {"notes": ["The conductivity isn't settled, since at 300 K the calculated widths of its phonons are on average 15.4% of their frequencies, counting none as over 100%, and we trust this perturbation theory only up to 8%. Without four-phonon scattering, whose calculated rates are unsure once they are so high, the mean width would be 6.2%. The fitted force constants give no imaginary phonon.", "The solution itself came to 0.35 W/(m K), as a mean over directions. That and the figures below may be far off, and count as no values. In our tests, crystals that were too anharmonic mostly came out at 0.4 to 0.9 times their measured conductivities, but CuI at 4 times. The force constants were fitted to the forces in 40 randomly displaced supercells, with Born charges found by perturbation theory with r²SCAN.", "The heat capacity is 2.08 MJ/(m³ K). In displacements as large as classical thermal motion's, the cubic forces are 18% of the harmonic ones. The strongest bonds set that figure, which says little of a loosely held atom. Over all the modes, most of which carry little heat, the phonons' widths are on average 15.4% of their frequencies, and would be 6.2% without four-phonon scattering. Four-phonon collisions make 26% of the scattering of those that carry the heat.", "Half of the heat is carried by phonons below 23 cm⁻¹, and nine tenths below 480, in a spectrum that reaches 564 and whose widest gap runs from 113 to 210. Half is carried by free paths of over 2.6 nm, in modes that hold 0.65% of the heat capacity. Half is carried by phonons that are faster than 1.2 km/s, and half by those that live longer than 2.0 ps. These medians follow whichever modes still carry the heat, so more scattering can raise them.", "By frequency, in steps of 100 cm⁻¹ from zero, the shares of the heat are 85, 0, 1, 1, 6 and 7%. By branch, counted from the lowest at each wavevector, the first 6 carry 23, 24, 24, 3, 2 and 0%, and the other 102 together 24%.", "These are the 8 modes with the largest shares of the heat on this mesh of 125 wavevectors, each with its number of equivalent wavevectors, its frequency, speed and lifetime, and their joint share: branch 3 at q = (1/5, 0, 0), ×6, 18 cm⁻¹, 2.2 km/s, 3.3 ps, 9.9%; branch 3 at q = (1/5, 1/5, 0), ×12, 26 cm⁻¹, 2.0 km/s, 2.3 ps, 9.7%; branch 2 at q = (1/5, 0, 0), ×6, 11 cm⁻¹, 1.3 km/s, 6.5 ps, 6.5%; branch 1 at q = (1/5, 0, 0), ×6, 9 cm⁻¹, 1.3 km/s, 6.4 ps, 6.4%; branch 2 at q = (1/5, 1/5, 0), ×12, 15 cm⁻¹, 1.2 km/s, 3.9 ps, 6.2%; branch 1 at q = (1/5, 1/5, 0), ×12, 13 cm⁻¹, 1.2 km/s, 3.8 ps, 6.2%; branch 2 at q = (2/5, 1/5, 1/5), ×24, 24 cm⁻¹, 1.1 km/s, 1.6 ps, 3.1%; branch 2 at q = (1/5, 1/5, 1/5), ×8, 18 cm⁻¹, 1.2 km/s, 2.6 ps, 2.5%. The modes nearest Γ also stand for the longer waves that the mesh misses, so their shares, and those of the lowest frequencies, depend on the mesh. The four-phonon rates are sampled at random, so the lifetime and share of a mode that is scattered mostly that way can be far off.", "It would be 13% higher without four-phonon scattering, the same with one isotope of each element, and the same by relaxation times. Tunnelling between modes gives 73% of it, or 0.26 W/(m K), which is left out of the shares of the heat above. Our own correction for the longest sound waves, which phono3py's mesh samples poorly, gives 5% of the conductivity. In grains of 100 nm, whose walls scatter every phonon, it is 0.35 W/(m K), or 100% as much. That includes 0.26 W/(m K) of tunnelling, which was calculated again with the walls' scattering added to the modes' widths. Of the heat in those grains, tunnelling aside, half is carried below 23 cm⁻¹ and nine tenths below 485, and the lowest three branches carry 70%. Tunnelling isn't calculated again for the mean values without four-phonon scattering and with one isotope of each element, but is held at 0.26 W/(m K).", "By the fitted force constants, the lowest optical mode at Γ is 37 cm⁻¹, with 44% of its kinetic energy on Xe, 41% on F (20% on F2 and 13% on F3) and 15% on Cs; and the lowest mode of the waves that double the cell, at X, is 23 cm⁻¹, moving the atoms mostly across the wavevector, with 35% of its kinetic energy on F (16% on F2 and 14% on F3), 33% on Cs and 32% on Xe. Under 40 cm⁻¹ the fit can be off by tens of cm⁻¹, and can hide a weak instability. A mode can be low because its atoms are heavy, so these shares needn't show which atom is held most loosely.", "At 300 K its phonons are strongly damped. Heat then also shifts their frequencies, which is left out, and can change the value by a third or more.", "A separate calculation of its harmonic spectrum, by frozen waves, found no imaginary mode at its own wavevectors.", "The remaining notes are on the crystal's structure and ground state.", "The ground state's band edges weren't searched for again with spin–orbit coupling, so its gap with that may be too wide."]}, "run_times": {"this_property": ["Drawing of randomly displaced supercells: 3 s on 4 vCPUs (AMD EPYC).", "r²SCAN single point, 42 runs: from 11 s (108 atoms, 2 k-points) to 52 s (180 atoms, 4 k-points) on 16 vCPUs (AMD EPYC), summing to 13 min.", "r²SCAN single point, 2 runs (108 atoms, 1 k-point): 26 to 29 s each on 4 vCPUs (AMD EPYC).", "r²SCAN DFPT permittivity and Born charges with their ground state (36 atoms, 3×3×3 k-mesh, further k-points of its own for the field's response): 29 s on 16 vCPUs (AMD EPYC).", "phono3py and FourPhonon, phonon Boltzmann transport with three-phonon scattering and randomly sampled four-phonon processes, after a fit of force constants to given forces (36 atoms, 125 three-phonon q-points): 2.7 min on 16 vCPUs (AMD EPYC).", "Together these used 4.5 vCPU-hours."]}}